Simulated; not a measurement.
{"formula": "CaAuZnGe2", "space_group": "I-4m2", "property": "plasma frequency and Fermi velocity", "method": {"name": "r²SCAN", "program": "The DFT code and BoltzTraP2 26.3.1", "known_error": "In our tests on 28 metals, its plasma frequencies missed the measured ones by 13% in the median and were mostly too high, most of all in the magnets Fe and FeSn, at 1.7 and 2.6 times the measured."}, "notes": ["BoltzTraP2 interpolated the bands from 187 irreducible k-points. The sums over the Fermi surface are at 300 K, without spin–orbit coupling. The plasma frequency is Drude's, unscreened. All electrons are taken to have one mean free path λ, which isn't calculated. Correlations that make electrons heavier are left out."], "values": {"plasma_frequency_eV": 4.95, "rms_fermi_velocity_1e5_m_per_s": 9.63, "resistivity_times_mean_free_path_1e-16_ohm_m2": 19.8, "lowest_plasma_frequency_eV": 4.49, "highest_plasma_frequency_eV": 5.17, "resistivity_times_mean_free_path_along_best_axis_1e-16_ohm_m2": 18.5, "resistivity_times_mean_free_path_along_worst_axis_1e-16_ohm_m2": 22.8}, "structure": {"cell": {"a": 4.262, "c": 10.785}, "sites": [["Ca", "2a", 0, 0, 0], ["Au", "2c", 0, 0.5, 0.25], ["Zn", "2d", 0, 0.5, 0.75], ["Ge", "4e", 0, 0, 0.3868]], "relaxed_in": "r²SCAN", "starting_structure": "a calculated one from the Alexandria database"}, "ground_state": {"method": "r²SCAN", "program": "dft", "energy_above_hull_meV_per_atom": 47, "magnetic_order": "none"}, "notes_on_the_results": {"notes": ["The plasma frequency is 5.17 eV in the ab plane and 4.49 along c, with a root mean square of 4.95. On their own k-mesh, these sums have 0.20 states per eV and atom at the Fermi level.", "The resistivity times λ is 18.5 × 10⁻¹⁶ Ω m² in the ab plane and 22.8 along c, with a harmonic mean of 19.8."]}, "run_times": {"this_property": ["r²SCAN single point with band energies, 3 runs (5 atoms, 512 k-points): from 17 s (bands at 89 k-points) to 26 s (bands at 320 k-points) on 4 vCPUs (AMD EPYC), summing to 67 s.", "BoltzTraP2, band interpolation and Boltzmann transport, 2 runs (5 atoms): 7 s (2 bands, 89 irreducible k-points) and 7 s (3 bands, 187 irreducible k-points) on 4 vCPUs (AMD EPYC).", "Together these used 5.4 vCPU-minutes."]}}